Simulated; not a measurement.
{"formula": "Sc2O2Se", "space_group": "P6_3/mmc", "property": "band gap under pressure", "method": {"name": "r²SCAN, from cells of slightly less and more volume with the shape and atoms relaxed, at 0 K", "program": "dft", "known_error": "In our tests of r²SCAN on nine mostly stiff crystals without moments, the gap's dE/d ln V was on average 1.0 eV from the measured one and its dE/dP 7 meV per GPa, though a soft crystal's error per GPa can be many times that."}, "notes": ["The remaining notes are on the crystal's structure and ground state.", "The gap in r²SCAN is typically 20 to 30% too narrow, by our tests."], "structure": {"cell": {"a": 3.581, "c": 12.879}, "sites": [["Sc", "4f", "1/3", "2/3", 0.1022], ["O", "4f", "1/3", "2/3", 0.5633], ["Se", "2b", 0, 0, 0.25]], "relaxed_in": "r²SCAN", "starting_structure": "a calculated one, made by putting other elements into a structure from the Materials Project or the Crystallography Open Database and relaxing it with the learned potential PET-OMat"}, "values": {"gap_slope_with_pressure_meV_per_GPa": 8.9, "gap_slope_with_log_volume_eV": -1.24, "least_direct_gap_slope_with_log_volume_eV": -1.48, "hydrostatic_bulk_modulus_GPa": 138}, "ground_state": {"method": "r²SCAN", "program": "dft", "energy_above_hull_meV_per_atom": 0, "band_gap_eV": 1.48, "magnetic_order": "none"}, "notes_on_the_results": {"notes": ["With 2% less and more volume (steps of 0.02 in ln V), and the shape and atoms relaxed, the pressure changes by +2.89 and −2.64 GPa, which is a bulk modulus of 138 GPa. Each 1% of volume changes a by 0.35% and c by 0.30%.", "The r²SCAN gap changes by +23 meV when squeezed and by −26 meV when stretched, so dE/d ln V is −1.24 eV and dE/dP is 8.9 meV per GPa.", "The least direct gap changes by +28 meV when squeezed and by −31 meV when stretched, so its dE/d ln V is −1.48 eV and its dE/dP is 10.7 meV per GPa."]}, "run_times": {"this_property": ["r²SCAN relaxation in a fixed cell, 4 runs (10 atoms, 363 k-points): from 10 s (1 step) to 19 s (4 steps) on 4 vCPUs (AMD EPYC), summing to 62 s.", "r²SCAN relaxation in a fixed cell (10 atoms, 363 k-points, 3 steps): 5 s on 16 vCPUs (AMD EPYC).", "r²SCAN single point with band energies, 3 runs (10 atoms, 98 k-points, bands at 40 k-points): 8 s each on 4 vCPUs (AMD EPYC), summing to 24 s.", "Together these used 7.1 vCPU-minutes."]}}